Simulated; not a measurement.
{"formula": "B2SeS2", "space_group": "I4_1md", "property": "orbital make-up of the electronic states", "method": {"name": "r²SCAN, with Löwdin's projections of the states", "program": "our DFT code", "known_error": "In our tests on 61 crystals, our DFT code and VASP agreed within 0.05 eV on a centre and 1 point on a share nine times in ten, but another choice of orbitals often changes a share by 10 to 60% of itself, and typically moves a centre by 0.1 eV, or by 0.3 for an early metal's d and 0.7 for a metal's p."}, "notes": ["Our DFT code projects the states on free atoms' orbitals, made orthogonal by Löwdin's method, and our own script averages over energy, so counts and shares are approximate.", "A shell's centre is the mean energy of the middle 80% of its filled states, over all its element's atoms, and its marks are the means around their 10% and 90% points. Its count includes its share of the bonds, so a formally empty shell has one too.", "Energies are from the valence-band top, and states are counted down to −17 eV. A shell may have gaps between its marks, so its centre is a mean and needn't be a level. Weight in a distant band can pull a mark far out, and the centre too.", "The shares of the highest filled and the lowest empty state are means over any states that are degenerate with them. Those within 0.3 eV can differ, since a flatter band nearby can outweigh that state.", "These states are calculated without spin–orbit coupling, which would split Se 4p.", "The remaining notes are on the crystal's structure and ground state.", "The gap in r²SCAN is typically 20 to 30% too narrow, by our tests."], "caution": "Some of these results are doubtful; see the notes after them.", "values": {"filled_shells": {"B 2p": {"electrons_per_atom": 2.3, "centre_eV": null, "lower_mark_eV": null, "upper_mark_eV": -2.5}, "Se 4p": {"electrons_per_atom": 4.3, "centre_eV": -2.49, "lower_mark_eV": -6.4, "upper_mark_eV": -0.5}, "S 3p": {"electrons_per_atom": 4.1, "centre_eV": -4.63, "lower_mark_eV": -8.7, "upper_mark_eV": -1.4}}, "shares_within_0.3_eV_of_the_valence_band_top_percent": {"S 3p": 49, "Se 4p": 46, "B 2p": 3, "the rest": 2}, "shares_within_0.3_eV_of_the_conduction_band_bottom_percent": {"B 2p": 29, "S 3p": 17, "Se 4p": 5, "the rest": 49}, "shares_of_the_highest_filled_state_percent": {"S 3p": 63, "Se 4p": 32, "B 2p": 3, "the rest": 2}, "shares_of_the_lowest_empty_state_percent": {"B 2p": 47, "Se 4p": 13, "S 3p": 2, "the rest": 38}}, "structure": {"cell": {"a": 6.008, "c": 8.811}, "sites": [["B", "8b", 0, 0.2235, 0], ["Se", "4a", 0, 0, 0.6168], ["S", "8b", 0, 0.2641, 0.2163]], "relaxed_in": "r²SCAN", "starting_structure": "a calculated one from the Alexandria database"}, "ground_state": {"method": "r²SCAN", "program": "our DFT code", "energy_above_hull_meV_per_atom": 59, "magnetic_order": "none"}, "notes_on_the_results": {"notes": ["Part of B 2p lies far down, among the s bands, which pull its lower mark down to −14.5 eV, and can pull its centre too, which comes out at −6.77 eV, so neither is given as a value.", "The rest of the states lies in shells that aren't named, such as most elements' outer s, or in no orbital, as between the atoms. At the conduction-band bottom it is so large that the named shells are a poor description."]}, "run_times": {"this_property": ["Our DFT code, r²SCAN single point with density of states (10 atoms, 6×6×6 k-mesh, 13×13×13 k-mesh for the density of states): 17 s on 16 vCPUs (AMD EPYC)."]}}